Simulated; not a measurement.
{"formula": "YAuGe", "space_group": "P6_3mc", "property": "relaxed structure and formation energy", "method": {"name": "r²SCAN", "program": "our DFT code", "known_error": "On alloys and other crystals with few anions or none in our tests, it missed measured formation enthalpies by 0.05 eV per atom and volumes by 1.5% on average."}, "notes": ["A learned potential took the relaxation's first steps, and DFT finished it. No distortion of lower symmetry was looked for, except any that an order of spins or orbitals brings, so the crystal may be unstable against one.", "The values with spin–orbit coupling rest on a further run, with no atom moved. All the others leave it out. In our tests on six compounds, our DFT code and VASP differed by 0.01 eV per atom on average in the coupling's effect on the formation energy.", "The hull is built from a list of measured and predicted phases of these elements, in the same method. Most of those were relaxed by a learned potential and then loosely by DFT, which in a few left the potential's cell as it was.", "In our tests the cohesive energies of 22 transition metals missed by 0.4 eV per atom on average, and a compound carries its elements' errors in proportion.", "The states at the Fermi level are averaged over about 0.1 eV.", "The formation energy is relative to hcp Y (ferromagnetic in r²SCAN, unlike the real metal; the moments lower it by about 40 meV per atom), fcc Au and diamond Ge."], "values": {"formation_energy_eV_per_atom": -0.92, "energy_above_hull_meV_per_atom": 0, "cohesive_energy_eV_per_atom": 4.73, "band_gap_eV": 0.0, "states_at_fermi_level_per_eV_per_atom": 0.13, "unenhanced_sommerfeld_coefficient_mJ_per_K2_per_mol_of_atoms": 0.31, "density_g_per_cm3": 9.48, "volume_Å3_per_atom": 20.93, "magnetic_order": "none", "formation_energy_with_spin_orbit_eV_per_atom": -0.942, "band_gap_with_spin_orbit_eV": 0.0, "states_at_fermi_level_with_spin_orbit_per_eV_per_atom": 0.1, "dimensions_of_bonding": 3, "is_polar": true, "nearest_neighbours_Å": {"Au–Ge": 2.61, "Y–Ge": 2.99}, "neighbours": {"Y": "6 Ge (3 at 2.99 and 3 at 3.34 Å) and 6 Au (3 at 3.02 and 3 at 3.31 Å)", "Au": "4 Ge (3 at 2.61 and 1 at 3.15 Å) and 6 Y (3 at 3.02 and 3 at 3.31 Å)", "Ge": "4 Au (3 at 2.61 and 1 at 3.15 Å) and 6 Y (3 at 2.99 and 3 at 3.34 Å)"}, "shortest_distances_of_other_pairs_Å": {"Y–Y": 3.71}, "lowest_mixture_of_other_formulas": [{"formula": "Y3Au4Ge4", "space_group": "Immm", "share_of_atoms": 0.524, "formation_energy_eV_per_atom": -0.733, "structure_is_by_analogy": true}, {"formula": "Y3AuGe3", "space_group": "C2/m", "share_of_atoms": 0.333, "formation_energy_eV_per_atom": -0.921, "structure_is_from": "Alexandria"}, {"formula": "YAu2", "space_group": "I4/mmm", "share_of_atoms": 0.143, "formation_energy_eV_per_atom": -0.919, "structure_is_from": "the Materials Project"}], "energy_above_that_mixture_meV_per_atom": -98}, "measured": ["Measured at an unlisted temperature: a = 4.410 Å and c = 7.309 Å (Schnelle et al., Journal of Physics Condensed Matter, 1997; COD 1510171). The relaxed volume is 2.0% larger. In the measured cell, the relaxed fractional coordinates put every atom within 0.01 Å of its measured place.", "The measured Debye temperature is 289 K, from the low-temperature heat capacity, on a single crystal (Kurumaji et al., arXiv:2501.08973, 2025).", "The measured Sommerfeld coefficient is 0.659 mJ/K² per mole of formula units, down to 0.5 K, from the heat capacity, on a single crystal (Kurumaji et al., arXiv:2501.08973, 2025).", "Measured: Sommerfeld coefficient 0.22 mJ/(K² mol of atoms) (down to 0.5 K, from the heat capacity, on a single crystal).", "Measured: volume 20.52 Å³/atom (diffraction)."], "structure": {"cell": {"a": 4.422, "c": 7.414}, "sites": [["Y", "2a", 0, 0, 0], ["Au", "2b", "1/3", "2/3", 0.2163], ["Ge", "2b", "1/3", "2/3", 0.7914]], "relaxed_in": "r²SCAN", "before_relaxation": {"source": "a measured one from the Crystallography Open Database", "space_group": "P6_3mc", "cell": {"a": 4.41, "c": 7.309}, "sites": [["Y", "2a", 0, 0, 0], ["Au", "2b", "1/3", "2/3", 0.2159], ["Ge", "2b", "1/3", "2/3", 0.7909]]}}, "notes_on_the_results": {"notes": ["Learned potentials relaxed some other structures of this formula and put them higher, and DFT didn't calculate them, so one may still be lower. The nearest are in space groups P-6m2 and P-62m, and are estimated to lie about 40 and 45 meV per atom higher.", "The relaxed crystal is itself among the listed phases, one from the Materials Project, and the Materials Project or the COD lists a sample in its space group.", "No lower state came from starting with parallel spins.", "It has no gap, as the valence and conduction bands overlap, by at least 0.35 eV.", "With spin–orbit coupling it has no gap, as the valence and conduction bands overlap by at least 0.32 eV. Without it there is none, as they overlap by at least 0.35 eV. The two overlaps come from different k-points, so a change in them needn't all be the coupling's."]}, "run_times": {"relaxation_and_ground_state": ["Our DFT code, r²SCAN single point, 5 runs (6 atoms): from 3 s (320 k-points, light settings) to 49 s (320 k-points, spin-polarised, light settings) on 4 vCPUs, summing to 98 s.", "Our DFT code, r²SCAN relaxation (6 atoms, 405 k-points, 6 steps): 79 s on 4 vCPUs (AMD EPYC).", "Our DFT code, r²SCAN single point with band energies, 3 runs (6 atoms, 486 k-points): from 17 s (bands at 21 k-points) to 51 s (bands at 155 k-points) on 4 vCPUs, summing to 89 s.", "Our DFT code, r²SCAN single point with band energies (6 atoms, 486 k-points, bands at 470 k-points): 17 s on 16 vCPUs (Intel Xeon).", "Our DFT code, r²SCAN single point with density of states (6 atoms, 196 k-points, 1,568-point k-mesh for the density of states): 26 s on 4 vCPUs (Intel Xeon).", "Our DFT code, r²SCAN+SOC single point with density of states (6 atoms, 196 k-points, 1,568-point k-mesh for the density of states): 36 s on 16 vCPUs (Intel Xeon).", "Our DFT code, r²SCAN+SOC single point with band energies (6 atoms, 196 k-points, bands at 11 k-points): 54 s on 4 vCPUs (AMD EPYC).", "Together these used 37 vCPU-minutes."]}}